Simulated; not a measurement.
{"formula": "SrMgSnSe4", "space_group": "Fdd2", "property": "relaxed structure and ground state", "method": {"name": "vdW-DF-cx", "program": "VASP 6.6.1", "in_general": "The crystal is relaxed with density functional theory in VASP, a plane-wave PAW code, using vdW-DF-cx, a nonlocal van der Waals functional, with spin. DFT starts from a learned potential's guess (PET-MAD or PET-OMat) where that lies near the starting structure, and from the starting structure too where the guess goes far. A few collinear magnetic orders are tried wherever a moment survives, and the relaxation keeps the starting symmetry unless such an order lowers it. All this is at 0 K, for perfectly ordered crystals, without zero-point energy, spin–orbit coupling or a Hubbard U. VASP gives the energies, forces and stresses, and our own optimiser moves the atoms and the cell, with the stress corrected for the finite cutoff."}, "values": {"volume_Å3_per_atom": 28.28, "density_g_per_cm3": 4.58, "formation_energy_eV_per_atom": -1.107, "band_gap_eV": 1.79, "least_direct_gap_eV": 1.79, "magnetic_order": "none"}, "structure": {"cell": {"a": 21.626, "b": 21.849, "c": 13.405}, "sites": [["Sr", "8a", 0, 0, 0], ["Sr", "8a", 0, 0, 0.4951], ["Sr", "16b", 0.002, 0.2473, 0.9971], ["Mg", "16b", 0.0733, 0.3744, 0.2821], ["Mg", "16b", 0.1128, 0.3765, 0.7498], ["Sn", "16b", 0.0691, 0.1253, 0.2063], ["Sn", "16b", 0.1153, 0.1246, 0.7471], ["Se", "16b", 0.0327, 0.1231, 0.8808], ["Se", "16b", 0.0337, 0.3756, 0.6096], ["Se", "16b", 0.0342, 0.3743, 0.1013], ["Se", "16b", 0.0363, 0.127, 0.3879], ["Se", "16b", 0.1229, 0.2163, 0.6284], ["Se", "16b", 0.1235, 0.035, 0.6242], ["Se", "16b", 0.124, 0.0331, 0.1285], ["Se", "16b", 0.1242, 0.2162, 0.1252]], "relaxed_in": "vdW-DF-cx", "starting_structure": "a measured one from the Crystallography Open Database", "before_relaxation": {"space_group": "Fdd2", "cell": {"a": 21.76, "b": 21.858, "c": 13.406}, "sites": [["Sr", "8a", 0, 0, 0], ["Sr", "8a", 0, 0, 0.4958], ["Sr", "16b", 0.002, 0.2473, 0.9963], ["Mg", "16b", 0.0738, 0.3746, 0.2809], ["Mg", "16b", 0.1118, 0.3765, 0.7493], ["Sn", "16b", 0.0693, 0.1251, 0.2063], ["Sn", "16b", 0.1148, 0.1246, 0.7467], ["Se", "16b", 0.0317, 0.1232, 0.875], ["Se", "16b", 0.0323, 0.3758, 0.614], ["Se", "16b", 0.0377, 0.3743, 0.1014], ["Se", "16b", 0.0395, 0.1267, 0.3861], ["Se", "16b", 0.1225, 0.2146, 0.6289], ["Se", "16b", 0.1234, 0.037, 0.6249], ["Se", "16b", 0.1241, 0.0352, 0.1288], ["Se", "16b", 0.1236, 0.2144, 0.1262]]}}, "measured": ["Measured at an unlisted temperature: a = 21.760 Å, b = 21.858 Å and c = 13.406 Å (Assoud et al., Chemistry of Materials, 2004; COD 4000405). The relaxed volume is 0.7% smaller. In the measured cell, the relaxed fractional coordinates put every atom within 0.08 Å of its measured place."], "notes_on_the_results": {"notes": ["Relaxed SrMgSnSe₄: space group Fdd2, 56 atoms in the primitive cell, 28.28 Å³ per atom, 4.58 g/cm³", "Neighbours: Sr1, Sr2 and Sr3 have 8 Se at 3.17 to 3.32 Å. Mg1 and Mg2 have 4 Se at 2.54 to 2.65 Å [MgSe₄, with angles of 97 to 127°]. Sn1 and Sn2 have 4 Se at 2.53 to 2.58 Å [SnSe₄, with angles of 101 to 122°]. Se1, Se2, Se3, Se4, Se5, Se6, Se7 and Se8 have 1 Sn at 2.53 to 2.58 Å, 1 Mg at 2.54 to 2.65 Å and 2 Sr at 3.17 to 3.32 Å. The shortest Mg–Sn distance is 3.30 Å and Sr–Sn 4.00 Å.", "Formation energy: −1.107 eV per atom, from fcc Sr (space group Fm-3m), hcp Mg (space group P6_3/mmc), white Sn (space group I4_1/amd; vdW-DF-cx puts this form 56 meV per atom lower than grey Sn) and trigonal Se (space group P3_121).", "Magnetism: no moments survive from a start with parallel spins.", "Band gap (vdW-DF-cx): 1.79 eV, direct, at Γ."]}, "run_times": {"this_calculation": ["The learned potential PET-MAD, first guess at the structure, which DFT may not use (56 atoms): 12 s on 4 vCPUs (Intel Xeon).", "VASP, vdW-DF-cx single point, 2 runs (56 atoms): 22 min (4 k-points, spin-polarised, light settings) and 29 min (16 k-points) on 32 vCPUs (AMD EPYC).", "The learned potential PET-OMat, finite-difference Hessian to precondition DFT's relaxation (56 atoms): 25 s on 4 vCPUs (AMD EPYC).", "VASP, vdW-DF-cx relaxation (56 atoms, 4 k-points, 4 steps): 33 min on 32 vCPUs (AMD EPYC).", "VASP, vdW-DF-cx single point with band energies (56 atoms, 2×2×2 k-mesh, bands at 16 k-points): 50 min on 32 vCPUs (AMD EPYC).", "Together these used 72 vCPU-hours."]}}